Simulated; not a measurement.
{"formula": "MgAlF5", "space_group": "Immm", "property": "refractive index and optical absorption", "method": {"name": "r²SCAN by independent particles, moved to HSE06's gap, without excitons, local fields, phonons or spin–orbit coupling", "program": "dft", "known_error": "In our tests on 54 crystals with direct gaps over 1.2 eV, it missed the refractive index measured below the gap by 3% on average, while Abbe numbers were about a quarter too high, and absorption near the edge was often only half the measured."}, "notes": ["The onsets rest on HSE06's gap, which is too narrow in such halides, and leave out excitons, which lower a real edge and so take back part of that error. In our tests on five, that gap lay from 1.5 eV under the measured edge of absorption to 0.3 above it.", "The remaining notes are on the crystal's structure and ground state.", "The gap of a halide in r²SCAN is typically 25 to 35% too narrow, by our tests."], "caution": "The crystal's structure or ground state is in some doubt; see the notes after the results.", "values": {"refractive_index_at_long_wavelengths": 1.36, "electronic_permittivity": 1.85, "refractive_index_at_589_nm": 1.36, "refractive_index_at_589_nm_by_polarisation": {"along a": 1.37, "along b": 1.36, "along c": 1.36}, "birefringence_at_long_wavelengths": 0.012, "birefringence_at_589_nm": 0.012, "abbe_number": 140, "onset_of_direct_absorption_at_1_per_μm_eV": 9.85, "onset_above_band_gap_eV": 0.5, "onset_of_direct_absorption_at_10_per_μm_eV": 10.49, "direct_absorption_at_589_nm_per_μm": 0, "efficiency_of_an_ideal_solar_cell_0.5_μm_thick_by_direct_absorption_percent": 0.0}, "structure": {"cell": {"a": 3.515, "b": 6.126, "c": 7.347}, "sites": [["Mg", "2a", 0, 0, 0], ["Al", "2c", 0.5, 0.5, 0], ["F", "2d", 0.5, 0, 0.5], ["F", "4h", 0, 0.2979, 0.5], ["F", "4i", 0, 0, 0.2575]], "relaxed_in": "r²SCAN", "starting_structure": "a calculated one, made by putting other elements into a structure from the Materials Project or the Crystallography Open Database and relaxing it with the learned potential PET-OMat"}, "ground_state": {"method": "r²SCAN", "program": "dft", "energy_above_hull_meV_per_atom": 46, "magnetic_order": "none"}, "notes_on_the_results": {"notes": ["Every transition is moved up by 1.44 eV, which makes the least direct gap 9.35 eV, as in HSE06. That is also its band gap.", "The transition across r²SCAN's least direct gap, at Γ, is forbidden or nearly so: its Kane energy 2|p|²/m is under 0.01 eV. The first transition at that point whose mean Kane energy is 1 eV or more lies 0.47 eV higher.", "Direct absorption that is under 1 per μm, but can still matter in a thick piece, begins at the least direct gap of 9.35 eV.", "Some polarisation reaches 1 per μm at 9.82 eV, and at 10.17 eV all of them do, a spread of 0.35 eV. By axis, it is first reached at 9.89 eV along a, 9.82 eV along b and 10.17 eV along c.", "The remaining notes are on the crystal's structure and ground state.", "Another structure of this formula, one built by analogy in space group C2/c, lies 9 meV per atom below the crystal."]}, "run_times": {"this_property": ["HSE06 single point with band energies (7 atoms, 81 k-points, bands at 4 k-points): 15 s on 16 vCPUs (AMD EPYC 7R13).", "r²SCAN single point with independent-particle optics (7 atoms, 256 k-points, 128-point k-mesh for the optics, 47 bands, k·p interpolation between the k-points): 31 s on 4 vCPUs (AMD EPYC).", "r²SCAN single point with independent-particle optics (7 atoms, 256 k-points, 1 k-point for the optics, 16 empty bands): 6 s on 4 vCPUs (AMD EPYC).", "Together these used 6.5 vCPU-minutes."]}}